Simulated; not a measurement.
{"formula": "Tl2HgSiSe4", "space_group": "I-42m", "property": "band gap under pressure", "method": {"name": "r²SCAN+rVV10, from cells of slightly less and more volume with the shape and atoms relaxed, at 0 K", "program": "dft", "known_error": "In our tests of r²SCAN on nine mostly stiff crystals without moments, the gap's dE/d ln V was on average 1.0 eV from the measured one and its dE/dP 7 meV per GPa, though a soft crystal's error per GPa can be many times that."}, "notes": ["The slopes leave out spin–orbit coupling, which can change them.", "The remaining notes are on the crystal's structure and ground state.", "Without spin–orbit coupling, a narrow gap in r²SCAN+rVV10 of a compound of Sb, Te, Hg or Tl can be too wide as well as too narrow.", "With spin–orbit coupling a gap in r²SCAN+rVV10 is usually too narrow, so it needn't be nearer the real one than the gap without."], "values": {"gap_slope_with_pressure_meV_per_GPa": -83.4, "gap_slope_with_log_volume_eV": 2.7, "least_direct_gap_slope_with_log_volume_eV": 2.7, "hydrostatic_bulk_modulus_GPa": 32.4}, "structure": {"cell": {"a": 7.969, "c": 6.744}, "sites": [["Tl", "4c", 0, 0.5, 0], ["Hg", "2a", 0, 0, 0], ["Si", "2b", 0, 0, 0.5], ["Se", "8i", 0.1627, 0.1627, 0.294]], "relaxed_in": "r²SCAN+rVV10", "starting_structure": "a calculated one from the Materials Project"}, "ground_state": {"method": "r²SCAN+rVV10", "program": "dft", "energy_above_hull_meV_per_atom": 0, "band_gap_eV": 1.11, "band_gap_with_spin_orbit_eV": 0.89, "magnetic_order": "none"}, "notes_on_the_results": {"notes": ["With 2% less and more volume (steps of 0.02 in ln V), and the shape and atoms relaxed, the pressure changes by +0.68 and −0.62 GPa, which is a bulk modulus of 32.4 GPa. Each 1% of volume changes a by 0.40% and c by 0.21%.", "The r²SCAN+rVV10 gap changes by −56 meV when squeezed and by +52 meV when stretched, so dE/d ln V is 2.70 eV and dE/dP is −83.4 meV per GPa.", "The gap stays direct, so the least direct gap has nearly the same slope."]}, "run_times": {"this_property": ["r²SCAN+rVV10 relaxation in a fixed cell, 5 runs (8 atoms, 192 k-points): from 8 s (1 step) to 16 s (3 steps) on 16 vCPUs (AMD EPYC), summing to 65 s.", "r²SCAN+rVV10 single point with band energies, 3 runs (8 atoms, 45 k-points, bands at 38 k-points): 15 to 16 s each on 4 vCPUs (AMD EPYC), summing to 47 s.", "Together these used 20 vCPU-minutes."]}}